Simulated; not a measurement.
{"formula": "TiAl", "space_group": "P4/mmm", "property": "core-level shift in X-ray photoemission", "of": {"line": "Ti 2p", "reference": "titanium, in space group 194"}, "method": {"name": "r²SCAN without spin–orbit coupling, with a core electron lifted to the Fermi level on one atom in a supercell of 32 atoms, and the valence electrons relaxed (ΔSCF), with collinear spins in the supercells of both the crystal and the reference. Our own script subtracts the reference crystal's result", "program": "VASP 6.6.1", "known_error": "Our only tests on magnets were ten lines of Fe, Co, Ni, NiO, Co₃Sn₂S₂, CuBi₂O₄ and VN (to which r²SCAN gives moments), of which divalent Cu's lay 1.5 eV below the measured one, and the others from 0.7 below to 0.4 above, while in ionic oxides without moments most lines were about 1 eV too high. Those tests allowed no spin in the references, or in crystals without moments."}, "notes": ["A positive shift is a higher binding energy than the reference's. The initial-state part is from the level's depth in the ground state, and the screening part is positive where the hole is screened less well than in the reference. Satellites, vibrations and surfaces are left out.", "The reference was calculated at its measured structure."], "caution": "Some of these results are doubtful; see the notes after them.", "values": {"binding_energy_from_the_fermi_level_eV": 453.53, "binding_energy_shift_eV": -0.27, "initial_state_part_eV": -0.36, "screening_part_eV": 0.09, "counted_from": "the Fermi level", "reference_counted_from": "the Fermi level"}, "structure": {"cell": {"a": 2.81, "c": 4.075}, "sites": [["Ti", "1a", 0, 0, 0], ["Al", "1d", 0.5, 0.5, 0.5]], "relaxed_in": "r²SCAN", "starting_structure": "a calculated one from the Materials Project"}, "ground_state": {"method": "r²SCAN", "program": "our DFT code", "energy_above_hull_meV_per_atom": 0, "magnetic_order": "antiferromagnetic", "kind_of_order_is_decided_in_this_method": false}, "notes_on_the_results": {"notes": ["The spins were started in the crystal's antiferromagnetic order. The calculated moment on Ti, if it is real, would split the line into a multiplet. That is left out, since the level is averaged over both spins, so a spectrum's tallest peak may lie elsewhere. The hole changes its atom's valence moment from 0.2 to 1.7 μB. A real line then has satellites, and this is the energy of its best screened part.", "In the reference, the hole changes its atom's moment from 0.0 to 2.2 μB, which is part of the screening there.", "The level's depth is from the crystal's own cell, and the screening part from two runs of the supercell with the same settings, with the hole and without. There the hole's atom is a species of its own, and the others may have softer PAW files. In the reference, the hole's atom was started with 2 μB, which lasts only with the hole, and the energy with the hole was minimised directly, since mixing can lose that moment. A moment can lower a hole's energy by tenths of an eV, so this shift shouldn't be set beside one that was calculated without spin. No other start or filling of the orbitals was tried. With the hole, the reference's other atoms take moments of up to 0.4 μB, so its energy may depend somewhat on the supercell's size.", "The remaining notes are on the crystal's structure and ground state.", "The magnetic order is undecided, since the lowest states are too close to rank with confidence. Only some starts reach its moments, and DFT often gives such a metal moments that the real one lacks, so this one's may not be real."]}, "run_times": {"this_property": ["VASP, r²SCAN ground state with its core levels, 2 runs: 37 s (2 atoms, 6,776 k-points) and 2.8 min (4 atoms, 3,200 k-points, spin-polarised) on 16 vCPUs (AMD EPYC).", "VASP, r²SCAN ΔSCF core-level binding energy from a ground state and a core-hole run, 2 runs (spin-polarised): 8.7 min (32 atoms, 75 k-points) and 47 min (36 atoms, 4×4×4 k-mesh) on 16 vCPUs.", "Together these used 16 vCPU-hours.", "Its runs, timed or not, include those on its reference."]}}